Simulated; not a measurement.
{"formula": "Zr5Zn3In", "space_group": "P6_3/mcm", "property": "magnetic ground state among collinear orders", "method": {"name": "r²SCAN", "program": "dft", "known_error": "On metals with no moment on V to Ni or in an f shell in our tests, it told rightly whether a magnet has a net moment or is an antiferromagnet in 4 of 7, gave moments to 7 of 18 that have no magnetic order, and made weak magnets' moments several times too large. Its competing phases and elements may have used any of our builds. Put on one zero, their energies agreed within 0.13 meV per atom in nine of ten, but about one magnetic run in fifty ended in another state."}, "notes": ["The moments are spins alone, and a site's is that within a sphere whose radius is about 0.4 of its atom's shortest bond.", "A label such as Zr1 counts that element's sites, in the structure's order."], "caution": "Some of these results are doubtful; see the notes after them.", "values": {"magnetic_order": "antiferromagnetic", "kind_of_order_is_decided_in_this_method": true, "net_moment_μB_per_formula_unit": 0.0, "site_moments_μB": {"Zr1": [0.45, -0.45]}, "list_of_orders": [{"order": "the ground state's order (spins opposed in all of the Zr1–Zr1 pairs at 2.93 Å and none at 4.85 Å)", "energy_meV_per_magnetic_atom": -7.5}, {"order": "parallel spins", "energy_meV_per_magnetic_atom": 0}, {"order": "spins opposed in all of the Zr1–Zr1 pairs at 2.93 Å and all at 4.85 Å", "energy_meV_per_magnetic_atom": 7.6}, {"order": "no moments", "energy_meV_per_magnetic_atom": 11.7}]}, "structure": {"cell": {"a": 8.401, "c": 5.859}, "sites": [["Zr", "4d", "1/3", "2/3", 0], ["Zr", "6g", 0.3229, 0, 0.25], ["Zn", "6g", 0.6477, 0, 0.25], ["In", "2b", 0, 0, 0]], "relaxed_in": "r²SCAN", "starting_structure": "a calculated one from the Alexandria database"}, "ground_state": {"method": "r²SCAN", "program": "dft", "energy_above_hull_meV_per_atom": 82}, "notes_on_the_results": {"notes": ["By their coarse meshes of k-points, the list's energies can be several meV off.", "Spins are opposed in all of the Zr1–Zr1 pairs at 2.93 Å. The spins form alternating (001) layers, 2.9 Å apart. DFT often gives a metal weak moments that the real one lacks, so this one's may not be real.", "This is the lowest state found from 51 collinear starts. The list's distances and energies, per magnetic atom, are from rougher runs with fewer k-points, on the structure relaxed from parallel spins. With the two compared states relaxed and with the full k-points, this state lies 9.9 meV per magnetic atom below parallel spins. The atoms that count as magnetic here are 2/5 of the Zr."]}}